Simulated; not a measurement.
{"formula": "Fe2Pd3Pt2", "space_group": "Cmmm", "property": "electric field gradients and quadrupole couplings", "method": {"name": "r²SCAN", "program": "our DFT code", "known_error": "These runs use our DFT code's usual PAW data, as the ground state did."}, "notes": ["The gradients are for atoms at rest. Vzz is the tensor's principal value of largest size. A coupling is the size of eQVzz/h, for the isotope's tabulated quadrupole moment Q (Stone, IAEA, INDC(NDS)-0833, 2021). A site's number counts its element's sites in the structure's order.", "Spin–orbit coupling is left out, which can move the gradients at and beside Pt. In our tests it moved some heavy elements' by next to nothing, and Bi's in Bi₂Se₃ by over half.", "We haven't compared a gradient at Pt with measurement, so the known error doesn't cover it.", "The gradients are those of the magnetic state, whose order, uneven filling of the orbitals or slight distortion can give a site a gradient or an asymmetry that the structure's symmetry forbids. Where it makes a site's atoms differ, the largest is given. An NQR line leaves out the hyperfine field of that order, which would split it.", "The remaining notes are on the crystal's structure and ground state.", "r²SCAN puts the magnetic metals Cr, Fe and Co too low in energy beside many of their compounds, so one that has been made can seem unstable, most of all where that element is among its competing phases.", "r²SCAN can give a metal moments that are too large, or that the real one lacks, and can choose the wrong order."], "caution": "Some of these results are doubtful; see the notes after them.", "structure": {"cell": {"a": 2.726, "b": 27.305, "c": 2.74}, "sites": [["Fe", "4i", 0, 0.1409, 0], ["Pd", "2a", 0, 0, 0], ["Pd", "4j", 0, 0.4251, 0.5], ["Pt", "4j", 0, 0.2939, 0.5]], "relaxed_in": "r²SCAN", "starting_structure": "a calculated one from the Alexandria database"}, "values": {"sites": {"Fe": {"Vzz_1e21_V_per_m2": 1.98, "asymmetry": 0.23}, "Pd1": {"Vzz_1e21_V_per_m2": -2.29, "asymmetry": 0.07, "isotope": "105Pd", "quadrupole_coupling_size_MHz": 36.5, "highest_NQR_line_MHz": 10.9}, "Pd2": {"Vzz_1e21_V_per_m2": 2.66, "asymmetry": 0.04, "isotope": "105Pd", "quadrupole_coupling_size_MHz": 42.5, "highest_NQR_line_MHz": 12.7}, "Pt": {"Vzz_1e21_V_per_m2": 6.68, "asymmetry": 0.81, "Vzz_axis": "along b"}}}, "ground_state": {"method": "r²SCAN", "program": "our DFT code", "energy_above_hull_meV_per_atom": 55, "magnetic_order": "antiferromagnetic"}, "notes_on_the_results": {"notes": ["By Löwdin's projections in our DFT code, Pt's d orbitals hold 9.03 electrons, and dxy + dx²−y² − (dxz + dyz)/2 − dz² is 0.00, with z along the axis of Vzz. These counts move charge from anions to cations, so they compare only between sites with like neighbours, and to about 0.03 electron. A positive imbalance makes Vzz more positive, but uneven p orbitals, which aren't counted, often outweigh it.", "The gradient at Pd1, Pd2 and Pt is what is left of large parts that cancel. In our repeats of gradients over 0.3 × 10²¹ V/m² that passed our other checks, our DFT code's and VASP's sizes differed by over a quarter at 3 of 36 sites of Pd.", "At Fe, Pd1 and Pd2, a coarser mesh of k-points may change the gradient by up to a quarter, or by 0.04 × 10²¹ V/m² where it is small.", "Where the asymmetry is near 1, Vzz's sign and axis say little."]}, "run_times": {"this_property": ["Our DFT code, r²SCAN single point with electric field gradients (14 atoms, 988 k-points, spin-polarised): 72 s on 16 vCPUs (Intel Xeon).", "Our DFT code, r²SCAN single point with electric field gradients on a coarser k-mesh as a check (14 atoms, 450 k-points, spin-polarised): 40 s on 16 vCPUs (Intel Xeon).", "Our DFT code, r²SCAN single point (14 atoms, 450 k-points, spin-polarised): 76 s on 16 vCPUs (AMD EPYC).", "Together these used 50 vCPU-minutes."]}}